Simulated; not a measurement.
{"formula": "Cs2SO4", "space_group": "Pnma", "property": "lattice thermal conductivity", "of": {"temperature_K": 300}, "method": {"name": "the phonons' Boltzmann equation with three-phonon, four-phonon and isotope scattering, and wave-like tunnelling between branches, on forces from r²SCAN", "program": "The DFT code, phono3py 4.13 and FourPhonon 1.3, with our own scripts for the force constants", "known_error": "In our tests near 300 K, some in PBEsol, crystals that were too anharmonic for this method or had imaginary modes came out at 0.3 to 4 times the measured value."}, "notes": ["An element's sites are numbered in the order in which the structure lists them.", "Wavevectors q are in the reciprocal axes of the conventional cell.", "The remaining notes are on the crystal's structure and ground state.", "The gap in r²SCAN is typically 20 to 30% too narrow, by our tests."], "caution": "Some of these results are doubtful; see the notes after them.", "values": {"conductivity_W_per_m_K": null}, "structure": {"cell": {"a": 8.279, "b": 6.259, "c": 10.962}, "sites": [["Cs", "4c", 0.0121, 0.25, 0.1982], ["Cs", "4c", 0.3264, 0.25, 0.9086], ["S", "4c", 0.2587, 0.25, 0.5828], ["O", "4c", 0.2026, 0.25, 0.4536], ["O", "4c", 0.4376, 0.25, 0.5881], ["O", "8d", 0.1949, 0.056, 0.6448]], "relaxed_in": "r²SCAN", "starting_structure": "a measured one from the Crystallography Open Database"}, "ground_state": {"method": "r²SCAN", "program": "dft", "energy_above_hull_meV_per_atom": 0, "magnetic_order": "none"}, "notes_on_the_results": {"notes": ["The conductivity isn't settled, since the calculation gives its phonons a mean width of 16.6% of their frequencies, counting none as over 100%, which is too wide for the method, whose limit is 8%. That width may be the method's error, since the crystal has stiff bonds, with phonons up to 1149 cm⁻¹, and where such bonds swing, as in a molecular ion, this method can overstate four-phonon scattering. Without four-phonon scattering, whose calculated rates are unsure once they are so high, the mean width would be 3.9%. The fitted force constants give no imaginary phonon.", "The solution itself came to 0.64 W/(m K), as a mean over directions. That and the figures below may be far off, and count as no values. In our tests, crystals that were too anharmonic mostly came out at 0.4 to 0.9 times their measured conductivities, but CuI at 4 times. The force constants were fitted to the forces in 50 randomly displaced supercells, with Born charges found by perturbation theory with r²SCAN.", "By direction, the solution came to 0.61 W/(m K) along a, 0.68 along b and 0.64 along c.", "The heat capacity is 1.50 MJ/(m³ K). In displacements as large as classical thermal motion's, the cubic forces are 16% of the harmonic ones. The strongest bonds set that figure, which says little of a loosely held atom. Over all the modes, most of which carry little heat, the phonons' widths are on average 16.6% of their frequencies, and would be 3.9% without four-phonon scattering. Four-phonon collisions make 19% of the scattering of those that carry the heat.", "Half of the heat is carried by phonons below 29 cm⁻¹, and nine tenths below 68, in a spectrum that reaches 1149 and whose widest gap runs from 609 to 964. Half is carried by free paths of over 9.1 nm, in modes that hold 0.78% of the heat capacity. Half is carried by phonons that are faster than 1.6 km/s, and half by those that live longer than 5.6 ps. These medians follow whichever modes still carry the heat, so more scattering can raise them.", "By frequency, 27% of the heat is carried below 20 cm⁻¹, and from there, in steps of 10 cm⁻¹, the shares are 25, 25, 8, 4, 3 and 4%, with 5% above 80. By branch, counted from the lowest at each wavevector, the first 6 carry 23, 25, 24, 5, 4 and 1%, and the other 78 together 17%.", "These are the 8 modes with the largest shares of the heat on this mesh of 175 wavevectors, each with its number of equivalent wavevectors, its frequency, speed and lifetime, and their joint share: branch 3 at q = (0, 0, 1/5), ×2, 20 cm⁻¹, 3.1 km/s, 19 ps, 5.8%; branch 3 at q = (1/5, 1/7, 0), ×4, 35 cm⁻¹, 2.9 km/s, 5.6 ps, 3.5%; branch 3 at q = (0, 1/7, 0), ×2, 25 cm⁻¹, 3.1 km/s, 8.2 ps, 3.5%; branch 3 at q = (1/5, 0, 1/5), ×4, 31 cm⁻¹, 2.8 km/s, 6.3 ps, 3.4%; branch 3 at q = (1/5, 0, 0), ×2, 23 cm⁻¹, 2.8 km/s, 8.9 ps, 3.1%; branch 2 at q = (1/5, 1/7, 1/5), ×8, 22 cm⁻¹, 1.6 km/s, 7.2 ps, 2.4%; branch 2 at q = (0, 0, 1/5), ×2, 11 cm⁻¹, 1.8 km/s, 24 ps, 2.4%; branch 1 at q = (0, 1/7, 1/5), ×4, 17 cm⁻¹, 1.7 km/s, 11 ps, 2.1%. The modes nearest Γ also stand for the longer waves that the mesh misses, so their shares, and those of the lowest frequencies, depend on the mesh. The four-phonon rates are sampled at random, so the lifetime and share of a mode that is scattered mostly that way can be far off.", "It would be 22% higher without four-phonon scattering, 1% higher with one isotope of each element, and the same by relaxation times. Tunnelling between modes gives 41% of it, or 0.26 W/(m K), which is left out of the shares of the heat above. Our own correction for the longest sound waves, which phono3py's mesh samples poorly, gives 11% of the conductivity. In grains of 100 nm, whose walls scatter every phonon, it is 0.59 W/(m K), or 92% as much. That includes 0.26 W/(m K) of tunnelling, which was calculated again with the walls' scattering added to the modes' widths. Of the heat in those grains, tunnelling aside, half is carried below 31 cm⁻¹ and nine tenths below 71, and the lowest three branches carry 69%. With tunnelling, the conductivity within such a grain is 0.56 W/(m K) along a, 0.63 along b and 0.58 along c. Tunnelling isn't calculated again for the mean values without four-phonon scattering and with one isotope of each element, but is held at 0.26 W/(m K).", "By the fitted force constants, the lowest optical mode at Γ is 40 cm⁻¹, with 80% of its kinetic energy on Cs (45% on Cs2 and 36% on Cs1) and 16% on O (11% on O3); and the lowest mode of the waves that double the cell, at q = (0, 0, 1/2), is 26 cm⁻¹, moving the atoms mostly along a, with 77% of its kinetic energy on Cs (43% on Cs2 and 34% on Cs1) and 15% on O. Under 40 cm⁻¹ the fit can be off by tens of cm⁻¹, and can hide a weak instability. A mode can be low because its atoms are heavy, so these shares needn't show which atom is held most loosely.", "At 300 K its phonons are strongly damped. Heat then also shifts their frequencies, which is left out, and can change the value by a third or more. The widths and the four-phonon share may be too high, and the conductivity too low, since the crystal has stiff bonds, with phonons up to 1149 cm⁻¹, and where such bonds swing, as in a molecular ion, this method can overstate four-phonon scattering.", "A separate calculation of its harmonic spectrum, by frozen waves, found no imaginary mode at its own wavevectors.", "The remaining notes are on the crystal's structure and ground state.", "Learned potentials relaxed some other structures of this formula and put them higher, and DFT didn't calculate them, so one may still be lower."]}, "run_times": {"this_property": ["Drawing of randomly displaced supercells: 2 s on 4 vCPUs (AMD EPYC).", "r²SCAN single point, 54 runs: from 7 s (84 atoms, 2 k-points) to 34 s (140 atoms, 4 k-points) on 16 vCPUs (AMD EPYC), summing to 15 min.", "r²SCAN DFPT permittivity and Born charges with their ground state (28 atoms, 24 k-points, further k-points of its own for the field's response): 20 s on 16 vCPUs (AMD EPYC).", "phono3py and FourPhonon, phonon Boltzmann transport with three-phonon scattering and randomly sampled four-phonon processes, after a fit of force constants to given forces (28 atoms, 175 three-phonon q-points): 5.4 min on 16 vCPUs (AMD EPYC).", "Together these used 5.6 vCPU-hours."]}}